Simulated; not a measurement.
{"formula": "SrMgPd", "space_group": "P4/nmm", "property": "orbital make-up of the electronic states", "method": {"name": "r²SCAN, with Löwdin's projections of the states", "program": "our DFT code", "known_error": "In our tests on 61 crystals, our DFT code and VASP agreed within 0.05 eV on a centre and 1 point on a share nine times in ten, but another choice of orbitals often changes a share by 10 to 60% of itself, and typically moves a centre by 0.1 eV, or by 0.3 for an early metal's d and 0.7 for a metal's p."}, "notes": ["Our DFT code projects the states on free atoms' orbitals, made orthogonal by Löwdin's method, and our own script averages over energy, so counts and shares are approximate.", "A shell's centre is the mean energy of the middle 80% of its filled states, over all its element's atoms, and its marks are the means around their 10% and 90% points. Its count includes its share of the bonds, so a formally empty shell has one too.", "Energies are from the Fermi level, and states are counted down to −12 eV. A shell may have gaps between its marks, so its centre is a mean and needn't be a level. Weight in a distant band can pull a mark far out, and the centre too.", "Densities of states are of both spins, and are converged to about 5%, except beside narrow peaks and in dips. Those at the Fermi level are averaged over about 0.1 eV, so beside a steep edge they take in its tail.", "The empty d shell of Sr is projected on for the shares, and not for the counts.", "The d shell of Sr is wide enough to take in part of the neighbours' states, so its weight at the Fermi level can be too high."], "caution": "Some of these results are doubtful; see the notes after them.", "values": {"filled_shells": {"Pd 4d": {"electrons_per_atom": 9.7, "centre_eV": -2.97, "lower_mark_eV": -3.5, "upper_mark_eV": -2.6}}, "states_at_the_fermi_level_per_eV_per_atom": 0.36, "mean_states_per_eV_per_atom_in_ranges_from_the_fermi_level": {"−1.5 to 0 eV": 0.39, "−0.3 to 0 eV": 0.39, "0 to 0.3 eV": 0.45, "0 to 1.5 eV": 0.59}, "shares_at_the_fermi_level_percent": {"Sr 4d": 33, "Pd 4d": 7, "the rest": 60}, "states_at_the_fermi_level_per_eV_per_atom_of_its_element": {"Sr 4d": 0.35, "Pd 4d": 0.08}}, "structure": {"origin_choice": 2, "cell": {"a": 4.395, "c": 7.951}, "sites": [["Sr", "2c", 0.25, 0.25, 0.3437], ["Mg", "2a", 0.75, 0.25, 0], ["Pd", "2c", 0.25, 0.25, 0.7925]], "relaxed_in": "r²SCAN", "starting_structure": "a calculated one from the Alexandria database"}, "ground_state": {"method": "r²SCAN", "program": "our DFT code", "energy_above_hull_meV_per_atom": 8, "magnetic_order": "none"}, "notes_on_the_results": {"notes": ["Within 1.5 eV of the Fermi level the density of states, per eV and atom and averaged over about 0.1 eV, is highest (0.87) at the upper end of that range. Within 1.5 eV of the Fermi level it is lowest (0.22) at the lower end of that range.", "The rest of the states lies in shells that aren't named, such as most elements' outer s, or in no orbital, as between the atoms. At the Fermi level it is so large that the named shells are a poor description. Most metals' empty p shells aren't projected on, so their neighbours' counts and shares take in part of that weight.", "The remaining notes are on the crystal's structure and ground state.", "The crystal lies 8 meV per atom above another structure of this formula, one built by analogy with a form of SrMgPt, in space group Pnma."]}, "run_times": {"this_property": ["Our DFT code, r²SCAN single point with density of states, 2 runs (6 atoms, 320 k-points, 2,025-point k-mesh for the density of states): 45 to 56 s each on 4 vCPUs (Intel Xeon).", "Of these, the runs added for the analysis of the shells (methods run: r²SCAN) used 3.0 vCPU-minutes.", "Of these, the runs added for the analysis of the Fermi level (methods run: r²SCAN) used 3.7 vCPU-minutes.", "A calculation may also rest on runs that weren't added for it."]}}